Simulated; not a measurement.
{"formula": "Ti6NbRh5", "space_group": "Immm", "property": "electric field gradients and quadrupole couplings", "method": {"name": "r²SCAN", "program": "dft", "known_error": "In our tests on 74 crystals, 83 quadrupole couplings of various elements lay typically 10% from the measured ones, and within 25% four times in five, though small ones can be far off."}, "notes": ["The gradients are for atoms at rest. Vzz is the tensor's principal value of largest size. A coupling is the size of eQVzz/h, for the isotope's tabulated quadrupole moment Q (Stone, IAEA, INDC(NDS)-0833, 2021). A site's number counts its element's sites in the structure's order."], "caution": "Some of these results are doubtful; see the notes after them.", "values": {"sites": {"Ti1": {"Vzz_1e21_V_per_m2": -0.76, "asymmetry": 0.83, "isotope": "49Ti", "quadrupole_coupling_size_MHz": 4.52, "highest_NQR_line_MHz": 0.897}, "Ti2": {"Vzz_1e21_V_per_m2": 0.58, "asymmetry": 0.55, "isotope": "49Ti", "quadrupole_coupling_size_MHz": 3.48, "highest_NQR_line_MHz": 0.722}, "Nb": {"Vzz_1e21_V_per_m2": -0.94, "asymmetry": 0.02, "Vzz_axis": "along c", "isotope": "93Nb", "quadrupole_coupling_size_MHz": 7.27, "highest_NQR_line_MHz": 1.21}, "Rh1": {"Vzz_1e21_V_per_m2": -6.83, "asymmetry": 0.07}, "Rh2": {"Vzz_1e21_V_per_m2": 4.71, "asymmetry": 0.04}, "Rh3": {"Vzz_1e21_V_per_m2": 1.36, "asymmetry": 0.16}}}, "structure": {"cell": {"a": 4.338, "b": 6.365, "c": 13.016}, "sites": [["Ti", "4g", 0, 0.249, 0], ["Ti", "8l", 0, 0.2513, 0.3333], ["Nb", "2b", 0, 0.5, 0.5], ["Rh", "2c", 0.5, 0.5, 0], ["Rh", "4i", 0, 0, 0.172], ["Rh", "4j", 0.5, 0, 0.3346]], "relaxed_in": "r²SCAN", "starting_structure": "a calculated one from the Alexandria database"}, "ground_state": {"method": "r²SCAN", "program": "dft", "energy_above_hull_meV_per_atom": 0, "magnetic_order": "none"}, "notes_on_the_results": {"notes": ["By Löwdin's projections, Nb's d orbitals hold 4.84 electrons, and dxy + dx²−y² − (dxz + dyz)/2 − dz² is +0.01, with z along the axis of Vzz. These counts move charge from anions to cations, so they compare only between sites with like neighbours, and to about 0.03 electron. A positive imbalance makes Vzz more positive, but uneven p orbitals, which aren't counted, often outweigh it.", "At Ti1, Ti2, Rh1, Rh2 and Rh3, a coarser mesh of k-points may change the gradient by up to a quarter, or by 0.04 × 10²¹ V/m² where it is small.", "Where the asymmetry is near 1, Vzz's sign and axis say little."]}, "run_times": {"this_property": ["r²SCAN single point with electric field gradients (12 atoms, 1,080 k-points): 20 s on 16 vCPUs (AMD EPYC).", "r²SCAN single point with electric field gradients (12 atoms, 480 k-points): 32 s on 4 vCPUs (AMD EPYC).", "r²SCAN single point (12 atoms, 480 k-points): 79 s on 4 vCPUs (AMD EPYC).", "Together these used 13 vCPU-minutes."]}}